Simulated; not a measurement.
{"material": "amorphous SiO₂/largely crystalline HfO₂ with an oxide layer of 75% La and 25% Mg", "family": "dipole layers between amorphous silica and largely crystalline hafnia", "design": {"dopant": "La", "codopant": "Mg", "share": 25}, "added_cations_1e14_per_cm2": {"La": 5.44, "Mg": 1.81}, "method": "Learned potentials made this structure. NEP89 quenched the two films, and PET-MAD relaxed them, and then, with every mass set to 25 u, melted the middle of the stack at 5000 K, held it at 3200 K for 4.5 ps, cooled it to 1400 K in 9 ps and then to 100 K, and relaxed it. r²SCAN at 500 eV (PAW, Γ point, dipole correction) then relaxed it for up to 12 steps, towards 0.12 eV/Å. Atoms tagged 0 stayed where the potentials put them, and those tagged 2 moved as one body. The undoped stacks' and crystalline oxides' values were calculated beforehand in the DFT code, with the same PAW files. A threshold shift is the vacuum step of a blank, which is the same stack with a layer of HfO₂, less this stack's.", "check_against_measurements": "This method missed its check: for six elements, differences between mean shifts were 0.32 V off, where 0.25 was allowed and predicting no change gives 0.44. That supports a large change's direction, and not its size. The other quantities are unchecked.", "limits": "There is no silicon channel, gate metal or fixed charge, and the layer was put at the interface by hand. The potentials have no explicit long-range electrostatics. PET-MAD's energies favour large dipoles more than r²SCAN's do, so it probably exaggerates differences between layers. The slab's free faces can set its gap. The melt's height is fixed by an assumed volume for each oxide, which the added thickness mostly repeats.", "note": "This is one small glass. Its step scatters from glass to glass by 0.6 to 1.2 V, depending on the layer, so only the mean of many is a prediction. A state's shares are as the DFT code divides it among the atoms, and another division would give other shares.", "zero_of_the_shifts": "The blank only adds HfO₂ to HfO₂, which should shift nothing, yet its vacuum step lies 0.26 ± 0.05 V from that of the stack with no layer, for an unknown cause. So the zero of these shifts is unsure by about that much, and those from the blank were mostly more negative than the measured ones.", "threshold_shift_of_all_cells_V": {"mean": -0.544, "standard_error": 0.069, "cells": 126, "mean_from_the_stack_with_no_layer": -0.279}, "r2SCAN": {"vacuum_step_hafnia_less_silica_eV": -0.602, "slab_gap_eV": 4.455, "highest_filled_state_shares": {"O": 0.95, "Si": 0.0, "Hf": 0.05, "Mg": 0.0, "La": 0.0}, "lowest_empty_state_shares": {"O": 0.57, "Si": 0.08, "Hf": 0.11, "Mg": 0.02, "La": 0.22}, "threshold_shift_V": -1.294, "largest_force_left_eV_per_angstrom": 0.109, "dopants": {"La": {"effective_coordination_number": 5.79, "oxygen_bond_angstrom": 2.443, "share_of_its_oxygens_on_Si": 0.5, "share_of_its_oxygens_on_Hf": 0.58}, "Mg": {"effective_coordination_number": 4.27, "oxygen_bond_angstrom": 2.017, "share_of_its_oxygens_on_Si": 0.89, "share_of_its_oxygens_on_Hf": 0.22}}, "Si_O_Si_bridges": 39, "oxygens_on_one_Si": 18, "O_O_bonds": 0}, "structure_from_the_learned_potentials": {"cell_angstrom": [10.5, 10.5, 29.0], "elements": "O O O O Si Si O Si Si Si Si O O Si O O O O Si O O O Si O O O Si Si O Si Si Si Si O O O O Si O O O Si O Si O O O O Si O O O O O O Si Si O Si O O O O O Si O O O O Si O O Hf O O O O O O O O O O O O O O Hf O Hf O Hf O O Hf O O O O O Hf Hf O Hf O O O O O Hf O Hf Hf Hf O Hf O Hf O Hf O O O O O O Hf Hf Hf O Hf O O O Hf Hf Hf O O O O Hf Hf O O Mg La O O La O Mg O O O La La O La O O La O", "tags": "1110011010111111010010010010010001010111011110111000001101001110101001011121111211222112221122121211212122222221122212121212111222121121211211121111111111111111111", "positions_angstrom": [[1.615, 3.514, 10.704], [2.324, 0.99, 10.202], [1.953, 8.288, 14.558], [1.158, 9.436, 7.217], [10.282, 9.322, 8.023], [5.673, 7.218, 12.59], [6.596, 2.036, 11.855], [3.871, 9.848, 6.531], [6.452, 4.714, 14.098], [7.702, 5.45, 6.482], [3.622, 0.324, 9.426], [3.618, 7.24, 10.134], [0.827, 6.097, 10.624], [2.288, 2.188, 11.375], [5.038, 3.978, 13.923], [7.411, 4.355, 12.81], [6.388, 6.367, 6.283], [2.037, 8.951, 11.386], [8.786, 3.986, 8.876], [4.925, 8.612, 6.361], [10.305, 4.399, 9.034], [4.45, 1.598, 8.852], [5.206, 7.167, 7.044], [0.162, 0.086, 12.044], [5.641, 7.363, 8.609], [8.546, 9.056, 5.443], [3.667, 4.631, 16.675], [4.771, 2.083, 7.339], [7.656, 3.997, 5.748], [1.164, 4.752, 9.778], [1.164, 9.407, 5.605], [3.706, 4.853, 7.939], [9.131, 0.048, 5.846], [4.766, 4.972, 9.178], [3.899, 6.18, 7.004], [8.121, 3.62, 10.296], [9.299, 10.493, 7.476], [9.973, 6.416, 11.513], [9.161, 2.406, 12.423], [8.587, 6.717, 10.826], [9.624, 7.906, 7.562], [0.489, 9.258, 11.19], [4.16, 7.948, 12.578], [9.327, 0.769, 12.783], [8.145, 10.377, 12.208], [0.422, 7.996, 5.197], [4.304, 9.841, 10.6], [5.781, 6.352, 11.21], [5.02, 6.447, 9.8], [3.931, 3.467, 7.107], [6.352, 2.299, 7.207], [4.395, 0.877, 6.296], [0.125, 0.099, 5.139], [2.744, 9.601, 5.346], [9.579, 0.71, 14.384], [10.049, 4.367, 16.769], [9.46, 7.758, 5.927], [10.242, 8.059, 12.04], [7.792, 2.586, 6.553], [8.871, 6.288, 5.707], [9.874, 5.918, 16.433], [2.813, 9.854, 16.561], [3.779, 2.406, 11.934], [8.246, 1.367, 5.564], [7.73, 3.126, 11.801], [8.867, 2.793, 7.765], [5.963, 6.333, 13.913], [2.251, 5.004, 8.638], [7.91, 5.144, 8.088], [3.532, 8.47, 11.163], [3.472, 9.816, 8.119], [10.477, 9.35, 9.65], [1.963, 2.51, 18.59], [0.404, 9.576, 19.88], [1.488, 9.531, 23.858], [3.169, 6.074, 20.188], [0.84, 7.841, 18.162], [8.805, 3.938, 17.8], [5.702, 5.944, 19.517], [6.73, 6.033, 23.86], [3.22, 9.606, 20.07], [0.813, 4.168, 17.849], [1.802, 7.781, 22.041], [9.546, 9.536, 23.808], [9.542, 6.04, 23.815], [5.202, 9.6, 15.256], [8.504, 2.524, 20.246], [5.583, 0.784, 23.429], [4.333, 4.291, 21.848], [8.175, 6.037, 22.339], [3.302, 7.733, 18.221], [4.709, 7.78, 19.66], [4.333, 0.784, 21.843], [7.058, 4.286, 22.045], [3.325, 3.065, 13.868], [7.057, 0.785, 22.044], [0.409, 5.929, 19.804], [4.289, 6.043, 23.806], [8.596, 0.56, 18.029], [3.179, 2.561, 20.232], [5.587, 4.285, 23.432], [4.576, 0.709, 16.237], [7.057, 7.785, 22.047], [4.674, 4.285, 19.876], [1.806, 0.784, 22.041], [9.585, 0.785, 21.854], [9.544, 2.535, 23.81], [6.732, 9.535, 23.861], [1.803, 4.287, 22.035], [2.921, 9.533, 22.325], [4.29, 9.536, 23.798], [9.775, 0.818, 19.674], [1.97, 9.561, 18.475], [0.34, 0.783, 23.436], [9.584, 4.287, 21.856], [5.582, 7.784, 23.433], [0.485, 2.581, 19.924], [0.341, 4.284, 23.436], [8.51, 7.96, 18.162], [0.338, 7.782, 23.439], [0.881, 0.849, 18.099], [1.487, 6.03, 23.859], [5.774, 9.564, 19.993], [1.487, 2.537, 23.852], [1.487, 2.066, 12.821], [3.336, 4.29, 18.292], [4.769, 0.901, 19.687], [2.923, 6.035, 22.327], [8.173, 9.535, 22.337], [4.29, 2.536, 23.797], [9.6, 4.197, 19.794], [6.731, 2.535, 23.856], [8.424, 9.567, 20.217], [6.161, 1.516, 15.15], [8.175, 2.535, 22.335], [9.804, 7.772, 19.675], [2.922, 2.536, 22.323], [5.898, 0.5, 17.831], [5.719, 2.671, 19.618], [9.585, 7.782, 21.855], [8.443, 5.93, 20.108], [1.921, 6.144, 18.532], [7.227, 9.544, 18.535], [4.332, 7.783, 21.845], [3.478, 1.158, 18.15], [0.162, 3.548, 13.41], [4.08, 7.81, 15.892], [10.079, 5.454, 12.803], [3.477, 1.079, 14.454], [1.475, 10.442, 14.644], [5.006, 5.493, 16.621], [8.199, 8.481, 11.605], [3.474, 3.158, 16.045], [1.926, 4.457, 13.939], [6.592, 8.501, 12.576], [8.082, 2.014, 16.139], [5.764, 0.356, 13.03], [5.894, 8.044, 17.887], [0.833, 6.378, 14.629], [10.121, 3.387, 15.489], [2.475, 5.764, 16.434], [7.238, 6.015, 17.568], [7.262, 4.463, 15.463]]}, "structure_after_r2SCAN": {"cell_angstrom": [10.5, 10.5, 29.0], "elements": "O O O O Si Si O Si Si Si Si O O Si O O O O Si O O O Si O O O Si Si O Si Si Si Si O O O O Si O O O Si O Si O O O O Si O O O O O O Si Si O Si O O O O O Si O O O O Si O O Hf O O O O O O O O O O O O O O Hf O Hf O Hf O O Hf O O O O O Hf Hf O Hf O O O O O Hf O Hf Hf Hf O Hf O Hf O Hf O O O O O O Hf Hf Hf O Hf O O O Hf Hf Hf O O O O Hf Hf O O Mg La O O La O Mg O O O La La O La O O La O", "tags": "1110011010111111010010010010010001010111011110111000001101001110101001011121111211222112221122121211212122222221122212121212111222121121211211121111111111111111111", "positions_angstrom": [[1.386, 3.488, 10.626], [2.309, 0.999, 10.166], [2.113, 8.646, 14.302], [1.158, 9.436, 7.217], [10.282, 9.322, 8.023], [5.842, 7.283, 12.371], [6.635, 2.138, 11.682], [3.871, 9.848, 6.531], [6.648, 4.943, 13.965], [7.702, 5.45, 6.482], [3.609, 0.332, 9.411], [3.676, 7.2, 10.132], [0.834, 6.151, 10.535], [2.268, 2.269, 11.26], [5.138, 4.424, 13.735], [7.553, 4.416, 12.722], [6.388, 6.367, 6.283], [2.084, 8.877, 11.272], [8.786, 3.986, 8.876], [4.925, 8.612, 6.361], [10.284, 4.504, 8.883], [4.45, 1.598, 8.852], [5.206, 7.167, 7.044], [0.288, 0.119, 12.019], [5.641, 7.363, 8.609], [8.546, 9.056, 5.443], [3.957, 4.937, 16.283], [4.771, 2.083, 7.339], [7.656, 3.997, 5.748], [1.104, 4.787, 9.707], [1.164, 9.407, 5.605], [3.706, 4.853, 7.939], [9.131, 0.048, 5.846], [4.796, 4.936, 9.137], [3.899, 6.18, 7.004], [8.237, 3.66, 10.304], [9.299, 10.493, 7.476], [9.966, 6.472, 11.399], [9.236, 2.424, 12.376], [8.625, 6.799, 10.649], [9.624, 7.906, 7.562], [0.556, 9.28, 11.177], [4.273, 7.906, 12.54], [9.435, 0.796, 12.734], [8.265, 10.425, 12.102], [0.422, 7.996, 5.197], [4.31, 9.859, 10.58], [5.835, 6.21, 11.158], [5.059, 6.394, 9.773], [3.931, 3.467, 7.107], [6.352, 2.299, 7.207], [4.395, 0.877, 6.296], [0.125, 0.099, 5.139], [2.744, 9.601, 5.346], [9.672, 0.752, 14.324], [10.375, 4.594, 16.403], [9.46, 7.758, 5.927], [10.271, 8.084, 11.988], [7.792, 2.586, 6.553], [8.871, 6.288, 5.707], [10.172, 6.12, 15.968], [3.27, 10.079, 16.262], [3.776, 2.685, 11.622], [8.246, 1.367, 5.564], [7.823, 3.153, 11.774], [8.867, 2.793, 7.765], [6.407, 6.618, 13.733], [2.251, 5.004, 8.638], [7.91, 5.144, 8.088], [3.601, 8.45, 11.133], [3.472, 9.816, 8.119], [10.434, 9.373, 9.66], [2.417, 2.802, 18.128], [0.847, 9.88, 19.502], [1.954, 9.839, 23.439], [3.614, 6.366, 19.798], [1.223, 8.118, 17.784], [9.153, 4.238, 17.471], [6.129, 6.255, 19.125], [7.196, 6.341, 23.442], [3.681, 9.902, 19.676], [1.151, 4.48, 17.477], [2.268, 8.089, 21.622], [10.012, 9.844, 23.389], [10.008, 6.348, 23.396], [5.596, 9.819, 14.874], [8.974, 2.816, 19.836], [6.049, 1.091, 23.01], [4.799, 4.598, 21.429], [8.641, 6.345, 21.92], [3.683, 8.005, 17.866], [5.144, 8.099, 19.255], [4.799, 1.092, 21.424], [7.524, 4.593, 21.626], [3.546, 3.303, 13.576], [7.523, 1.093, 21.626], [0.857, 6.23, 19.464], [4.755, 6.351, 23.387], [9.056, 0.826, 17.651], [3.632, 2.858, 19.799], [6.053, 4.593, 23.014], [4.938, 0.933, 15.872], [7.523, 8.093, 21.628], [5.084, 4.607, 19.456], [2.272, 1.091, 21.622], [10.051, 1.093, 21.436], [10.01, 2.843, 23.391], [7.198, 9.843, 23.442], [2.269, 4.595, 21.616], [3.387, 9.841, 21.906], [4.756, 9.844, 23.379], [10.237, 1.12, 19.264], [2.39, 9.805, 18.137], [0.806, 1.091, 23.017], [10.05, 4.595, 21.437], [6.048, 8.092, 23.014], [0.954, 2.86, 19.479], [0.807, 4.592, 23.017], [8.927, 8.259, 17.729], [0.804, 8.09, 23.02], [1.353, 1.113, 17.636], [1.953, 6.338, 23.44], [6.22, 9.897, 19.582], [1.953, 2.845, 23.433], [1.594, 2.123, 12.753], [3.687, 4.632, 17.915], [5.233, 1.241, 19.281], [3.389, 6.343, 21.908], [8.639, 9.843, 21.918], [4.756, 2.844, 23.378], [10.067, 4.491, 19.379], [7.197, 2.842, 23.438], [8.867, 9.838, 19.802], [6.372, 1.839, 14.753], [8.641, 2.842, 21.916], [10.206, 8.062, 19.267], [3.388, 2.844, 21.904], [6.386, 0.829, 17.387], [6.162, 3.014, 19.155], [10.051, 8.09, 21.436], [8.895, 6.25, 19.673], [2.32, 6.429, 18.175], [7.664, 9.837, 18.128], [4.798, 8.091, 21.426], [3.953, 1.475, 17.741], [0.316, 3.688, 13.206], [4.366, 8.068, 15.521], [10.085, 5.516, 12.678], [3.733, 1.314, 14.178], [1.625, 10.771, 14.623], [5.301, 5.789, 16.25], [8.3, 8.624, 11.251], [3.616, 3.444, 15.757], [2.108, 4.637, 13.548], [6.565, 8.616, 11.951], [8.255, 2.272, 15.897], [5.858, 0.384, 12.73], [6.282, 8.361, 17.496], [1.115, 6.652, 14.209], [10.405, 3.506, 15.218], [2.776, 6.067, 16.023], [7.63, 6.318, 17.205], [7.471, 4.645, 15.306]]}, "run_times": ["melt and quench of 2 cells with the learned potential PET-MAD, 64 runs (163 atoms): 2,056 to 5,463 s each on 4 vCPUs (AMD EPYC, Intel Xeon).", "r²SCAN relaxation, 126 runs (163 atoms): 130 to 1,142 s each on 16 vCPUs (AMD EPYC, Intel Xeon).", "HSE06 single point, 4 runs (163 atoms): 418 to 1,018 s each on 16 vCPUs (AMD EPYC, Intel Xeon)."]}